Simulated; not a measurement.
{"material": "monolayer MoSe₂ on Ti(11-20)", "family": "contacts to monolayer semiconductors", "design": {"channel": "MoSe2", "contact": "Ti", "face": "(11-20)"}, "system": "monolayer MoSe₂ on Ti(11-20)", "channel": "MoSe₂", "contact": "Ti", "contact_structure": "hcp", "contact_face": "(11-20)", "method": "One unstrained sheet on a slab of the contact, relaxed in r²SCAN+rVV10 by our DFT code, with 0.1 eV of Gaussian smearing, from a structure that the learned potential PET-MAD had chosen and relaxed. The free sheet's HSE06 band edges, with spin–orbit shifts from r²SCAN in VASP, are placed by the electrostatic potential at the sheet's innermost atoms. The values are the cells' weighted mean.", "check_against_measurements": {"summary": "Against published spectra of 18 monolayers on clean conductors (such as those of Bruix et al.), hole barriers were 0.20 eV off (root mean square, and 0.64 at worst), and the change from one channel to another 0.13 eV off, while three monolayer transistors' electron barriers (Xing et al. and Liu et al.) were 0.16 to 0.63 eV under the calculated ones. The change from one contact to another is much less sure: in those spectra it was 0.23 eV off, no better than predicting no change (0.20), and in devices, mostly of thicker flakes that were calculated as one sheet, it was 0.34 eV off against 0.42, a gain that rests on one laboratory's series, with only 5 of 14 large calculated changes measured at half their size or more. One more measured contact gave no result, as its relaxation didn't settle. A later comparison, with one spectrum each of MoSSe, WSSe, PtTe₂, phosphorene, arsenene and PbI₂ (such as that of Sakano et al.), was worse: their hole barriers were 0.38 eV off (0.73 for phosphorene), and a change of channel 0.41 eV, against 0.73 for predicting none. Beyond those, only the dichalcogenides of Mo and W, PtSe₂, InSe and GaSe were compared. The other properties, the metallic compounds and most of the other contacts weren't.", "properties": {"electron barrier": {"bar": "missed, with an error of 0.23 eV in a change of contact in spectra, against 0.20 for predicting no change, though it met the bar in devices and, over all the spectra, for a change of channel", "least_change_taken_as_resolved": "0.45 eV"}, "hole barrier": {"bar": "missed, with an error of 0.23 eV in a change of contact in spectra, against 0.20 for predicting no change, though it met the bar in devices and, over all the spectra, for a change of channel", "least_change_taken_as_resolved": "0.45 eV"}}, "failed": {"a barrier's change between two contacts, against spectra": "an error in a change of 0.23 eV, against a bar of 0.40 and 0.20 for predicting no change, though it beat that against devices"}}, "limits": "This is an ideal, clean and static contact to an undoped sheet, unlike a metal that is evaporated straight onto one. The free sheet's edges are moved rigidly, which leaves out the contact's screening of the gap and the mixing of their states. Barriers read from transistors can be far lower. Only pure Fe, Co and Ni have spin, and no charge density wave is looked for, though a contact's free top layer can relax into one. The sheet can shift one thin slab's work function by up to about 0.3 eV.", "caution": "Some of these results are doubtful; see the notes after them.", "definitions": "The electron barrier is the sheet's conduction edge less the Fermi level, and the hole barrier the Fermi level less its valence edge. The spacing is between the two facing planes of atoms. The work of separation parts the two without letting either relax.", "free_sheet": {"structure": "2H", "lattice_A": [3.304, 3.304], "ionisation_energy_eV": 5.622, "electron_affinity_eV": 3.817}, "values": {"electron_barrier_eV": 0.999, "hole_barrier_eV": 0.806, "work_function_of_slab_underside_eV": 3.288, "vacuum_level_change_on_adding_sheet_eV": 1.423, "rigid_work_of_separation_J_per_m2": 3.621, "spacing_between_outer_planes_A": 1.964}, "cells": [{"contact_thickness": "6 planes", "contact_strains": [0.0309, -0.0228], "area_A2": 141.78, "weight": 0.5, "values": {"electron_barrier_eV": 1.001, "hole_barrier_eV": 0.804, "work_function_of_slab_underside_eV": 3.283, "vacuum_level_change_on_adding_sheet_eV": 1.43, "rigid_work_of_separation_J_per_m2": 3.627, "spacing_between_outer_planes_A": 1.965}, "largest_force_eV_per_A": 0.025, "structure_from_learned_potential": {"cell_A": [[-9.911, 0.0, 0.0], [4.955, -14.305, 0.0], [0.0, 0.0, 27.153]], "symbols": ["Mo", "Se", "Se", "Mo", "Se", "Se", "Mo", "Se", "Se", "Mo", "Se", "Se", "Mo", "Se", "Se", "Mo", "Se", "Se", "Mo", "Se", "Se", "Mo", "Se", "Se", "Mo", "Se", "Se", "Mo", "Se", "Se", "Mo", "Se", "Se", "Mo", "Se", "Se", "Mo", "Se", "Se", "Mo", "Se", "Se", "Mo", "Se", "Se", "Ti", "Ti", "Ti", "Ti", "Ti", "Ti", "Ti", "Ti", "Ti", "Ti", "Ti", "Ti", "Ti", "Ti", "Ti", "Ti", "Ti", "Ti", "Ti", "Ti", "Ti", "Ti", "Ti", "Ti", "Ti", "Ti", "Ti", "Ti", "Ti", "Ti", "Ti", "Ti", "Ti", "Ti", "Ti", "Ti", "Ti", "Ti", "Ti", "Ti", "Ti", "Ti", "Ti", "Ti", "Ti", "Ti", "Ti", "Ti", "Ti", "Ti", "Ti", "Ti", "Ti", "Ti", "Ti", "Ti", "Ti", "Ti", "Ti", "Ti", "Ti", "Ti", "Ti", "Ti", "Ti", "Ti", "Ti", "Ti", "Ti", "Ti", "Ti", "Ti"], "positions_A": [[-11.188, -11.549, 18.258], [-11.198, -9.692, 19.984], [-11.089, -9.56, 16.759], [-12.889, -8.719, 18.367], [-12.968, -6.774, 19.97], [-12.909, -6.759, 16.806], [-14.709, -5.836, 18.334], [-14.532, -3.895, 19.892], [-14.631, -3.967, 16.58], [-16.22, -2.98, 18.31], [-16.129, -1.034, 19.838], [-16.342, -1.238, 16.472], [-7.949, -11.587, 18.217], [-7.967, -9.824, 20.025], [-7.742, -9.504, 15.207], [-9.487, -8.664, 18.471], [-9.67, -6.841, 20.153], [-10.246, -7.024, 15.091], [-11.179, -5.792, 18.438], [-11.33, -3.89, 20.018], [-11.067, -4.075, 16.561], [-12.85, -3.058, 18.172], [-12.911, -1.094, 19.656], [-12.871, -0.807, 15.711], [-14.554, -0.164, 18.043], [-14.503, 1.666, 19.784], [-14.61, 1.875, 16.384], [-4.689, -11.507, 18.286], [-4.628, -9.69, 20.05], [-4.727, -9.556, 16.732], [-6.361, -8.736, 18.5], [-6.381, -6.774, 20.084], [-6.646, -6.9, 16.835], [-8.142, -5.86, 18.505], [-7.945, -3.888, 20.002], [-7.778, -4.461, 15.169], [-9.642, -3.077, 18.377], [-9.658, -1.037, 19.841], [-9.462, -1.288, 16.574], [-11.263, -0.18, 18.059], [-11.291, 1.675, 19.794], [-11.187, 1.864, 16.458], [-7.922, -0.143, 18.237], [-7.937, 1.788, 19.876], [-7.951, 1.84, 16.652], [-5.245, -0.091, 14.541], [-0.627, 0.006, 14.618], [-5.207, -4.869, 14.186], [-0.256, -4.656, 14.173], [-5.209, -9.536, 14.159], [-0.246, -9.452, 14.28], [-2.908, -2.973, 14.557], [-8.015, -2.069, 14.325], [-3.008, -7.073, 14.184], [2.137, -7.038, 14.375], [-3.291, -12.026, 14.104], [1.989, -11.916, 14.436], [-7.458, 0.042, 12.688], [-2.754, -0.116, 12.977], [-7.454, -4.692, 12.624], [-2.506, -4.777, 12.617], [2.416, -9.525, 12.637], [-2.536, -9.563, 12.715], [-5.61, -2.334, 12.78], [-0.781, -2.31, 12.748], [-5.69, -7.174, 12.646], [-0.777, -7.146, 12.595], [4.113, -12.007, 12.673], [-0.744, -11.95, 12.824], [0.0, 0.0, 11.3], [-4.956, 0.0, 11.3], [0.0, -4.768, 11.3], [-4.956, -4.768, 11.3], [0.0, -9.537, 11.3], [-4.956, -9.537, 11.3], [-8.259, -2.384, 11.3], [-3.304, -2.384, 11.3], [1.652, -7.153, 11.3], [-3.304, -7.153, 11.3], [1.652, -11.921, 11.3], [-3.304, -11.921, 11.3], [-2.478, 0.0, 9.784], [-7.433, 0.0, 9.784], [-2.478, -4.768, 9.784], [-7.433, -4.768, 9.784], [-2.478, -9.537, 9.784], [2.478, -9.537, 9.784], [-0.826, -2.384, 9.784], [-5.781, -2.384, 9.784], [-0.826, -7.153, 9.784], [-5.781, -7.153, 9.784], [-0.826, -11.921, 9.784], [4.13, -11.921, 9.784], [-4.956, 0.0, 8.335], [0.0, 0.0, 8.335], [-4.956, -4.768, 8.335], [0.0, -4.768, 8.335], [-4.956, -9.537, 8.335], [0.0, -9.537, 8.335], [-3.304, -2.384, 8.335], [-8.259, -2.384, 8.335], [-3.304, -7.153, 8.335], [1.652, -7.153, 8.335], [-3.304, -11.921, 8.335], [1.652, -11.921, 8.335], [-7.433, 0.0, 7.0], [-2.478, 0.0, 7.0], [-7.433, -4.768, 7.0], [-2.478, -4.768, 7.0], [2.478, -9.537, 7.0], [-2.478, -9.537, 7.0], [-5.781, -2.384, 7.0], [-0.826, -2.384, 7.0], [-5.781, -7.153, 7.0], [-0.826, -7.153, 7.0], [4.13, -11.921, 7.0], [-0.826, -11.921, 7.0]]}, "structure_after_dft": {"cell_A": [[-9.911, 0.0, 0.0], [4.955, -14.305, 0.0], [0.0, 0.0, 27.153]], "symbols": ["Mo", "Se", "Se", "Mo", "Se", "Se", "Mo", "Se", "Se", "Mo", "Se", "Se", "Mo", "Se", "Se", "Mo", "Se", "Se", "Mo", "Se", "Se", "Mo", "Se", "Se", "Mo", "Se", "Se", "Mo", "Se", "Se", "Mo", "Se", "Se", "Mo", "Se", "Se", "Mo", "Se", "Se", "Mo", "Se", "Se", "Mo", "Se", "Se", "Ti", "Ti", "Ti", "Ti", "Ti", "Ti", "Ti", "Ti", "Ti", "Ti", "Ti", "Ti", "Ti", "Ti", "Ti", "Ti", "Ti", "Ti", "Ti", "Ti", "Ti", "Ti", "Ti", "Ti", "Ti", "Ti", "Ti", "Ti", "Ti", "Ti", "Ti", "Ti", "Ti", "Ti", "Ti", "Ti", "Ti", "Ti", "Ti", "Ti", "Ti", "Ti", "Ti", "Ti", "Ti", "Ti", "Ti", "Ti", "Ti", "Ti", "Ti", "Ti", "Ti", "Ti", "Ti", "Ti", "Ti", "Ti", "Ti", "Ti", "Ti", "Ti", "Ti", "Ti", "Ti", "Ti", "Ti", "Ti", "Ti", "Ti", "Ti", "Ti"], "positions_A": [[-11.164, -11.775, 18.198], [-11.112, -9.864, 19.889], [-11.036, -9.722, 16.719], [-12.86, -8.889, 18.329], [-12.948, -6.971, 19.985], [-12.906, -6.939, 16.796], [-14.688, -6.046, 18.347], [-14.557, -4.046, 19.852], [-14.659, -4.205, 16.592], [-16.305, -3.203, 18.268], [-16.151, -1.254, 19.801], [-16.345, -1.428, 16.402], [-7.926, -11.801, 18.172], [-7.952, -10.003, 19.976], [-7.77, -9.572, 15.148], [-9.355, -8.755, 18.385], [-9.672, -7.013, 20.151], [-10.241, -7.084, 15.078], [-11.187, -5.97, 18.448], [-11.326, -4.046, 19.985], [-11.046, -4.285, 16.563], [-12.856, -3.205, 18.13], [-12.895, -1.25, 19.674], [-12.874, -1.275, 16.304], [-14.572, -0.339, 18.04], [-14.491, 1.493, 19.767], [-14.561, 1.676, 16.335], [-4.65, -11.749, 18.217], [-4.603, -9.9, 19.97], [-4.714, -9.73, 16.709], [-6.388, -8.855, 18.479], [-6.326, -6.981, 20.15], [-6.594, -7.057, 16.77], [-8.027, -6.116, 18.547], [-7.951, -4.1, 20.04], [-7.76, -4.551, 15.127], [-9.602, -3.303, 18.37], [-9.597, -1.239, 19.818], [-9.438, -1.467, 16.545], [-11.206, -0.328, 18.077], [-11.257, 1.521, 19.784], [-11.194, 1.672, 16.384], [-7.887, -0.28, 18.188], [-7.904, 1.608, 19.85], [-7.916, 1.644, 16.555], [-5.015, -0.298, 14.541], [-0.947, -0.301, 14.72], [-5.175, -4.841, 14.136], [-0.27, -4.68, 14.138], [-5.166, -9.519, 14.131], [-0.302, -9.529, 14.209], [-2.917, -2.962, 14.489], [-8.017, -2.162, 14.26], [-3.03, -7.083, 14.151], [2.148, -7.085, 14.376], [-3.164, -11.749, 14.124], [1.963, -11.977, 14.366], [-7.48, 0.051, 12.734], [-2.647, -0.01, 12.727], [-7.47, -4.732, 12.599], [-2.503, -4.782, 12.591], [2.433, -9.535, 12.615], [-2.499, -9.508, 12.622], [-5.691, -2.351, 12.691], [-0.81, -2.339, 12.714], [-5.703, -7.164, 12.627], [-0.768, -7.144, 12.593], [4.18, -11.968, 12.702], [-0.765, -11.927, 12.765], [0.0, 0.0, 11.262], [-4.956, 0.0, 11.262], [0.0, -4.768, 11.262], [-4.956, -4.768, 11.262], [0.0, -9.537, 11.262], [-4.956, -9.537, 11.262], [-8.259, -2.384, 11.262], [-3.304, -2.384, 11.262], [1.652, -7.153, 11.262], [-3.304, -7.153, 11.262], [1.652, -11.921, 11.262], [-3.304, -11.921, 11.262], [-2.478, 0.0, 9.81], [-7.433, 0.0, 9.81], [-2.478, -4.768, 9.81], [-7.433, -4.768, 9.81], [-2.478, -9.537, 9.81], [2.478, -9.537, 9.81], [-0.826, -2.384, 9.81], [-5.781, -2.384, 9.81], [-0.826, -7.153, 9.81], [-5.781, -7.153, 9.81], [-0.826, -11.921, 9.81], [4.13, -11.921, 9.81], [-4.956, 0.0, 8.383], [0.0, 0.0, 8.383], [-4.956, -4.768, 8.383], [0.0, -4.768, 8.383], [-4.956, -9.537, 8.383], [0.0, -9.537, 8.383], [-3.304, -2.384, 8.383], [-8.259, -2.384, 8.383], [-3.304, -7.153, 8.383], [1.652, -7.153, 8.383], [-3.304, -11.921, 8.383], [1.652, -11.921, 8.383], [-7.433, 0.0, 7.032], [-2.478, 0.0, 7.032], [-7.433, -4.768, 7.032], [-2.478, -4.768, 7.032], [2.478, -9.537, 7.032], [-2.478, -9.537, 7.032], [-5.781, -2.384, 7.032], [-0.826, -2.384, 7.032], [-5.781, -7.153, 7.032], [-0.826, -7.153, 7.032], [4.13, -11.921, 7.032], [-0.826, -11.921, 7.032]]}}, {"contact_thickness": "7 planes", "contact_strains": [0.0309, -0.0228], "area_A2": 141.78, "weight": 0.5, "values": {"electron_barrier_eV": 0.998, "hole_barrier_eV": 0.807, "work_function_of_slab_underside_eV": 3.293, "vacuum_level_change_on_adding_sheet_eV": 1.416, "rigid_work_of_separation_J_per_m2": 3.616, "spacing_between_outer_planes_A": 1.963}, "largest_force_eV_per_A": 0.034, "structure_from_learned_potential": {"cell_A": [[-9.911, 0.0, 0.0], [4.955, -14.305, 0.0], [0.0, 0.0, 28.618]], "symbols": ["Mo", "Se", "Se", "Mo", "Se", "Se", "Mo", "Se", "Se", "Mo", "Se", "Se", "Mo", "Se", "Se", "Mo", "Se", "Se", "Mo", "Se", "Se", "Mo", "Se", "Se", "Mo", "Se", "Se", "Mo", "Se", "Se", "Mo", "Se", "Se", "Mo", "Se", "Se", "Mo", "Se", "Se", "Mo", "Se", "Se", "Mo", "Se", "Se", "Ti", "Ti", "Ti", "Ti", "Ti", "Ti", "Ti", "Ti", "Ti", "Ti", "Ti", "Ti", "Ti", "Ti", "Ti", "Ti", "Ti", "Ti", "Ti", "Ti", "Ti", "Ti", "Ti", "Ti", "Ti", "Ti", "Ti", "Ti", "Ti", "Ti", "Ti", "Ti", "Ti", "Ti", "Ti", "Ti", "Ti", "Ti", "Ti", "Ti", "Ti", "Ti", "Ti", "Ti", "Ti", "Ti", "Ti", "Ti", "Ti", "Ti", "Ti", "Ti", "Ti", "Ti", "Ti", "Ti", "Ti", "Ti", "Ti", "Ti", "Ti", "Ti", "Ti", "Ti", "Ti", "Ti", "Ti", "Ti", "Ti", "Ti", "Ti", "Ti", "Ti", "Ti", "Ti", "Ti", "Ti", "Ti", "Ti", "Ti", "Ti", "Ti", "Ti", "Ti"], "positions_A": [[-9.488, -13.433, 19.937], [-9.668, -11.608, 21.618], [-10.246, -11.79, 16.57], [-11.179, -10.556, 19.906], [-11.331, -8.656, 21.489], [-11.069, -8.837, 18.032], [-12.851, -7.821, 19.643], [-12.911, -5.858, 21.129], [-12.875, -5.572, 17.185], [-14.553, -4.929, 19.513], [-14.503, -3.099, 21.252], [-14.613, -2.89, 17.852], [-6.36, -13.502, 19.97], [-6.383, -11.539, 21.554], [-6.643, -11.664, 18.307], [-8.141, -10.621, 19.974], [-7.946, -8.652, 21.476], [-7.781, -9.226, 16.646], [-9.642, -7.843, 19.849], [-9.659, -5.803, 21.315], [-9.463, -6.053, 18.046], [-11.262, -4.945, 19.533], [-11.291, -3.088, 21.263], [-11.186, -2.902, 17.929], [-12.904, -2.046, 19.686], [-12.923, -0.285, 21.494], [-12.702, 0.038, 16.688], [-2.979, -13.484, 19.837], [-3.056, -11.539, 21.441], [-2.999, -11.523, 18.277], [-4.798, -10.601, 19.807], [-4.62, -8.66, 21.364], [-4.72, -8.732, 18.052], [-6.31, -7.746, 19.782], [-6.217, -5.798, 21.309], [-6.433, -6.004, 17.946], [-7.923, -4.908, 19.709], [-7.937, -2.977, 21.348], [-7.952, -2.928, 18.123], [-9.643, -1.966, 19.758], [-9.583, -0.15, 21.522], [-9.683, -0.016, 18.202], [-6.234, -2.01, 19.728], [-6.242, -0.152, 21.453], [-6.139, -0.022, 18.228], [-5.202, 0.086, 15.754], [-0.258, -0.003, 15.633], [-5.247, -4.856, 16.014], [-0.634, -4.765, 16.091], [-5.209, -9.632, 15.66], [-0.255, -9.422, 15.647], [-2.967, -2.374, 15.911], [-8.247, -2.492, 15.572], [-2.91, -7.735, 16.028], [1.897, -6.836, 15.798], [-3.007, -11.841, 15.66], [2.135, -11.803, 15.85], [-7.496, -0.025, 14.185], [-2.547, 0.016, 14.115], [-7.459, -4.726, 14.157], [-2.76, -4.882, 14.442], [2.454, -9.457, 14.099], [-2.511, -9.546, 14.097], [-5.696, -2.41, 14.288], [-0.844, -2.471, 14.149], [-5.604, -7.102, 14.248], [-0.778, -7.077, 14.216], [4.226, -11.944, 14.124], [-0.773, -11.914, 14.072], [0.0, 0.0, 12.767], [-4.956, 0.0, 12.767], [0.0, -4.768, 12.767], [-4.956, -4.768, 12.767], [0.0, -9.537, 12.767], [-4.956, -9.537, 12.767], [-8.259, -2.384, 12.767], [-3.304, -2.384, 12.767], [1.652, -7.153, 12.767], [-3.304, -7.153, 12.767], [1.652, -11.921, 12.767], [-3.304, -11.921, 12.767], [-2.478, 0.0, 11.287], [-7.433, 0.0, 11.287], [-2.478, -4.768, 11.287], [-7.433, -4.768, 11.287], [-2.478, -9.537, 11.287], [2.478, -9.537, 11.287], [-0.826, -2.384, 11.287], [-5.781, -2.384, 11.287], [-0.826, -7.153, 11.287], [-5.781, -7.153, 11.287], [-0.826, -11.921, 11.287], [4.13, -11.921, 11.287], [-4.956, 0.0, 9.777], [0.0, 0.0, 9.777], [-4.956, -4.768, 9.777], [0.0, -4.768, 9.777], [-4.956, -9.537, 9.777], [0.0, -9.537, 9.777], [-3.304, -2.384, 9.777], [-8.259, -2.384, 9.777], [-3.304, -7.153, 9.777], [1.652, -7.153, 9.777], [-3.304, -11.921, 9.777], [1.652, -11.921, 9.777], [-7.433, 0.0, 8.333], [-2.478, 0.0, 8.333], [-7.433, -4.768, 8.333], [-2.478, -4.768, 8.333], [2.478, -9.537, 8.333], [-2.478, -9.537, 8.333], [-5.781, -2.384, 8.333], [-0.826, -2.384, 8.333], [-5.781, -7.153, 8.333], [-0.826, -7.153, 8.333], [4.13, -11.921, 8.333], [-0.826, -11.921, 8.333], [0.0, 0.0, 7.0], [-4.956, 0.0, 7.0], [0.0, -4.768, 7.0], [-4.956, -4.768, 7.0], [0.0, -9.537, 7.0], [-4.956, -9.537, 7.0], [-8.259, -2.384, 7.0], [-3.304, -2.384, 7.0], [1.652, -7.153, 7.0], [-3.304, -7.153, 7.0], [1.652, -11.921, 7.0], [-3.304, -11.921, 7.0]]}, "structure_after_dft": {"cell_A": [[-9.911, 0.0, 0.0], [4.955, -14.305, 0.0], [0.0, 0.0, 28.618]], "symbols": ["Mo", "Se", "Se", "Mo", "Se", "Se", "Mo", "Se", "Se", "Mo", "Se", "Se", "Mo", "Se", "Se", "Mo", "Se", "Se", "Mo", "Se", "Se", "Mo", "Se", "Se", "Mo", "Se", "Se", "Mo", "Se", "Se", "Mo", "Se", "Se", "Mo", "Se", "Se", "Mo", "Se", "Se", "Mo", "Se", "Se", "Mo", "Se", "Se", "Ti", "Ti", "Ti", "Ti", "Ti", "Ti", "Ti", "Ti", "Ti", "Ti", "Ti", "Ti", "Ti", "Ti", "Ti", "Ti", "Ti", "Ti", "Ti", "Ti", "Ti", "Ti", "Ti", "Ti", "Ti", "Ti", "Ti", "Ti", "Ti", "Ti", "Ti", "Ti", "Ti", "Ti", "Ti", "Ti", "Ti", "Ti", "Ti", "Ti", "Ti", "Ti", "Ti", "Ti", "Ti", "Ti", "Ti", "Ti", "Ti", "Ti", "Ti", "Ti", "Ti", "Ti", "Ti", "Ti", "Ti", "Ti", "Ti", "Ti", "Ti", "Ti", "Ti", "Ti", "Ti", "Ti", "Ti", "Ti", "Ti", "Ti", "Ti", "Ti", "Ti", "Ti", "Ti", "Ti", "Ti", "Ti", "Ti", "Ti", "Ti", "Ti", "Ti", "Ti"], "positions_A": [[-9.358, -13.523, 19.856], [-9.672, -11.775, 21.616], [-10.233, -11.85, 16.553], [-11.189, -10.735, 19.913], [-11.326, -8.811, 21.449], [-11.05, -9.045, 18.029], [-12.86, -7.966, 19.599], [-12.897, -6.014, 21.146], [-12.873, -6.032, 17.771], [-14.576, -5.101, 19.514], [-14.493, -3.269, 21.242], [-14.563, -3.086, 17.81], [-6.39, -13.619, 19.949], [-6.327, -11.742, 21.616], [-6.59, -11.82, 18.239], [-8.028, -10.877, 20.012], [-7.952, -8.863, 21.506], [-7.758, -9.315, 16.6], [-9.602, -8.064, 19.836], [-9.599, -6.004, 21.289], [-9.441, -6.227, 18.014], [-11.208, -5.091, 19.549], [-11.258, -3.243, 21.259], [-11.197, -3.089, 17.858], [-12.882, -2.259, 19.647], [-12.908, -0.46, 21.449], [-12.724, -0.033, 16.624], [-2.949, -13.652, 19.799], [-3.037, -11.733, 21.453], [-2.996, -11.704, 18.263], [-4.776, -10.809, 19.815], [-4.647, -8.809, 21.322], [-4.75, -8.966, 18.059], [-6.394, -7.962, 19.738], [-6.242, -6.017, 21.274], [-6.435, -6.189, 17.872], [-7.889, -5.046, 19.66], [-7.906, -3.156, 21.321], [-7.918, -3.118, 18.03], [-9.608, -2.207, 19.689], [-9.56, -0.356, 21.441], [-9.671, -0.189, 18.18], [-6.209, -2.23, 19.671], [-6.159, -0.32, 21.363], [-6.083, -0.181, 18.189], [-5.252, 0.011, 15.68], [-0.199, 0.012, 15.599], [-5.008, -5.063, 16.017], [-0.953, -5.057, 16.198], [-5.165, -9.612, 15.604], [-0.261, -9.45, 15.606], [-3.005, -2.434, 15.835], [-8.126, -2.208, 15.597], [-2.914, -7.748, 15.98], [1.89, -6.926, 15.734], [-3.04, -11.844, 15.618], [2.15, -11.851, 15.85], [-7.447, 0.031, 14.098], [-2.514, 0.002, 14.093], [-7.476, -4.711, 14.214], [-2.646, -4.769, 14.205], [2.45, -9.501, 14.074], [-2.494, -9.547, 14.067], [-5.721, -2.39, 14.253], [-0.779, -2.447, 14.185], [-5.695, -7.116, 14.17], [-0.814, -7.109, 14.196], [4.202, -11.936, 14.103], [-0.779, -11.912, 14.073], [0.0, 0.0, 12.747], [-4.956, 0.0, 12.747], [0.0, -4.768, 12.747], [-4.956, -4.768, 12.747], [0.0, -9.537, 12.747], [-4.956, -9.537, 12.747], [-8.259, -2.384, 12.747], [-3.304, -2.384, 12.747], [1.652, -7.153, 12.747], [-3.304, -7.153, 12.747], [1.652, -11.921, 12.747], [-3.304, -11.921, 12.747], [-2.478, 0.0, 11.281], [-7.433, 0.0, 11.281], [-2.478, -4.768, 11.281], [-7.433, -4.768, 11.281], [-2.478, -9.537, 11.281], [2.478, -9.537, 11.281], [-0.826, -2.384, 11.281], [-5.781, -2.384, 11.281], [-0.826, -7.153, 11.281], [-5.781, -7.153, 11.281], [-0.826, -11.921, 11.281], [4.13, -11.921, 11.281], [-4.956, 0.0, 9.835], [0.0, 0.0, 9.835], [-4.956, -4.768, 9.835], [0.0, -4.768, 9.835], [-4.956, -9.537, 9.835], [0.0, -9.537, 9.835], [-3.304, -2.384, 9.835], [-8.259, -2.384, 9.835], [-3.304, -7.153, 9.835], [1.652, -7.153, 9.835], [-3.304, -11.921, 9.835], [1.652, -11.921, 9.835], [-7.433, 0.0, 8.398], [-2.478, 0.0, 8.398], [-7.433, -4.768, 8.398], [-2.478, -4.768, 8.398], [2.478, -9.537, 8.398], [-2.478, -9.537, 8.398], [-5.781, -2.384, 8.398], [-0.826, -2.384, 8.398], [-5.781, -7.153, 8.398], [-0.826, -7.153, 8.398], [4.13, -11.921, 8.398], [-0.826, -11.921, 8.398], [0.0, 0.0, 7.05], [-4.956, 0.0, 7.05], [0.0, -4.768, 7.05], [-4.956, -4.768, 7.05], [0.0, -9.537, 7.05], [-4.956, -9.537, 7.05], [-8.259, -2.384, 7.05], [-3.304, -2.384, 7.05], [1.652, -7.153, 7.05], [-3.304, -7.153, 7.05], [1.652, -11.921, 7.05], [-3.304, -11.921, 7.05]]}}], "notes_on_the_results": {"notes": ["in the first cell, the contact's top atoms have rearranged, by up to 0.76 Å over the learned potential's relaxation and DFT's, while the slab's underside was held flat, so the barriers and the step in the vacuum level include any change that this makes in the contact", "in the first cell, the atoms of the sheet's lowest plane lie from 0.77 to 2.49 Å over the contact's top plane, and the barriers are means over places that differ by up to 0.61 eV", "in the second cell, the contact's top atoms have rearranged, by up to 0.77 Å over the learned potential's relaxation and DFT's, while the slab's underside was held flat, so the barriers and the step in the vacuum level include any change that this makes in the contact", "in the second cell, the atoms of the sheet's lowest plane lie from 0.78 to 2.49 Å over the contact's top plane, and the barriers are means over places that differ by up to 0.61 eV", "a bond in the sheet has changed by over 10%, so the barriers only say where the free sheet's edges would lie"]}, "run_times": ["starting structure from the learned potential PET-MAD, 2 runs (117 to 129 atoms): 145 to 195 s each on 16 vCPUs (AMD EPYC).", "r²SCAN+rVV10 relaxation in our DFT code, 3 runs (117 to 129 atoms): 752 to 2,815 s each on 60 vCPUs (AMD EPYC).", "r²SCAN+rVV10 single point in our DFT code, 2 runs (117 to 129 atoms): 196 to 249 s each on 60 vCPUs (AMD EPYC).", "r²SCAN+rVV10 single points on the whole and its two parts in our DFT code, 2 runs (117 to 129 atoms): 229 to 371 s each on 60 vCPUs (AMD EPYC, Intel Xeon)."]}